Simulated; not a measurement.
{"step": "CH3CH(CH2)CH3* → CH3C(CH2)CH3* + H*", "covered_by": "Al*, 24 in the cell, or 17.2 a nm²", "abbreviations": {"CH3CH(CH2)CH3": "isobutyl, C4H9"}, "face": "Al₃Ta(110)", "about": "Part of a network of reactions for the thermal atomic layer deposition of Al3Ta on itself. The slab was cut from the crystal at rev-vdW-DF2's lattice (a = 3.846, c = 8.550 Å), and is 8.1 Å thick, with its lowest 57% of atoms held and Al outermost. In rev-vdW-DF2 it had the lowest surface energy of 23 endings of 9 low-index faces that aren't polar, each in its smallest cell, at chemical potentials midway between those of the film's equilibria with its two neighbouring solids. In rev-vdW-DF2's tests of this slab with Cl, CO and an adatom, a finer k-mesh than the energies' moved an energy of adsorption by up to 0.01 eV (0.7%), a wider cell (where the site was the same) by 0.01 eV (0.6%), and more held layers by 0.04 eV (2.3%), where the percentages are of those energies' mean size.", "method": "Plane-wave PAW DFT in our DFT code. rev-vdW-DF2 made the structures and vibrations, from starts that learned potentials proposed, and r²SCAN+rVV10, optB88-vdW and RPBE are single points on those structures. optB88-vdW is close kin to rev-vdW-DF2, so their agreement shows little. RPBE has no dispersion, so it binds large fragments too weakly, to the slab and to each other. A star marks what is adsorbed. Energies are electronic, with no zero-point energy unless they say so. PET-MAD ran with D3 dispersion. The slab is Al66Ta18, with its lowest 48 atoms held, in a cell of 1.40 nm² by 30 Å, with a dipole correction. Its k-mesh is 2×2 shifted for structures and 3×3 for energies, which are extrapolated from a Gaussian smearing of 0.2 eV. Each energy had a search for lower electronic states. rev-vdW-DF2's also tested for a magnet, and the other methods have spin only where it found one. In a bond or a structure the slab's atoms are marked (s) and the layer's (l), and z is from the slab's highest atom under the layer alone. Atoms count as bonded within 1.22 times the sum of their covalent radii plus 0.1 Å, and hollows of different stacking aren't told apart. Wavenumbers are with the slab held still, so by the reduced mass the stretch of a bond to one of its atoms is too low, by up to about half where that atom is much the lighter. The layer is held still too, so the stretch of a heavy atom's bond to one of its light atoms can be several times too low. The layer serves as the surface. Its atoms stay near their places in the lowest arrangement found in which all touch the slab, and none of the slab's moves by over about 1.8 Å. Each energy is taken against that layer alone. Whatever the equation names is added to the whole layer. Whether such a layer would form, or last at a process's temperature, isn't tested here. Each reactant and product is at its lowest found, in a cell of its own with the whole layer.", "the_layer_alone_in_rev-vdW-DF2": {"copies_by_their_bonds": {"Al to 1 Al": 12, "Al to 5 Al": 6, "Al to 4 Al and 1 Ta": 6}, "contacts_of_bonding_length_between_copies": {"Al–Al": 72}}, "search": "The learned potential PET-MAD began 18 scans and 40 guesses with the bonds half made, and refined the lowest. DFT tried 2 of its lowest paths, and a lower one may exist. Moves between sites are taken to be faster than the step.", "known_errors": ["Against 15 barriers of small molecules on Ru, Rh, Ir and NiAl, derived from measurements (three are those of functionals that match molecular beams, one of them RPBE), the mean absolute error was 0.41 eV (46% of the mean size) in rev-vdW-DF2, 0.50 (55%) in r²SCAN+rVV10, 0.35 (39%) in optB88-vdW and 0.16 (18%) in RPBE. On average rev-vdW-DF2 put the 7 from the gas 0.56 eV (77%) too low, the 5 splittings on the surface 0.29 eV (31%) too low and the 3 recombinations 0.28 eV (22%) too high. In rev-vdW-DF2, 29 differences between them of over 0.2 eV (0.87 on average) were 58% off, and 86% had the right sign. So rev-vdW-DF2 missed our pass mark (0.2 eV and 25%, with differences under 50% off and 85% right in sign). RPBE met it. Trends between faces are barely tested. No measured case had a halogen, a precursor or a large ligand, or was on Mo or a silicide.", "That check is of clean faces. Among spectators only two values were checked, water's binding among O on Ru and CO's barrier to burning among O on Rh (with 0.44 of a layer, against the measured 0.5), and the mean absolute error was 0.18 eV (20% of the mean size) in rev-vdW-DF2, 0.33 (37%) in r²SCAN+rVV10, 0.18 (21%) in optB88-vdW and 0.27 (30%) in RPBE. These are too few for a pass.", "A lower arrangement may exist. A fragment that is no step's reactant has seldom had such a start.", "Of 161 random states and tops on covered faces, a search twice as long from another seed found one lower by over 0.1 eV for 29 (18%), by 1.12 eV at most, and only a higher one for 25. It found one for 1 of the 2 that had none.", "In 14 random cases with no spin in the narrower cells, VASP's r²SCAN+rVV10 gave the saddles' heights over their two ends within 0.008 eV of this program's on average (1.0% of their mean size), and 0.04 eV at worst."], "outcome": "The top is a saddle that was converged on DFT's forces, with a negative curvature along its mode. DFT relaxations from its two sides gave the structures before and after it. Those could stop at 0.05 eV/Å, so either may be a shelf and no true minimum.", "top_above_the_reactants_eV": {"covered": {"rev-vdW-DF2": 1.06, "r²SCAN+rVV10": 0.92, "optB88-vdW": 1.12, "RPBE": 1.19, "range": "0.27 eV, 25% of their mean size (0.20 eV without RPBE)"}, "clean": {"rev-vdW-DF2": 0.95, "r²SCAN+rVV10": 1.0, "optB88-vdW": 0.94, "RPBE": 1.02}}, "top_above_the_products_eV": {"covered": {"rev-vdW-DF2": 0.68, "r²SCAN+rVV10": 0.76, "optB88-vdW": 0.69, "RPBE": 0.43, "range": "0.33 eV, 52% of their mean size (0.08 eV without RPBE)"}, "clean": {"rev-vdW-DF2": 0.22, "r²SCAN+rVV10": 0.26, "optB88-vdW": 0.21, "RPBE": 0.22}}, "reaction_energy_eV": {"covered": {"rev-vdW-DF2": 0.38, "r²SCAN+rVV10": 0.16, "optB88-vdW": 0.43, "RPBE": 0.76, "range": "0.60 eV, 139% of their mean size (0.27 eV without RPBE)", "signs": "agree"}, "clean": {"rev-vdW-DF2": 0.73, "r²SCAN+rVV10": 0.74, "optB88-vdW": 0.73, "RPBE": 0.8}}, "rise_of_the_top_from_the_clean_face_eV": {"rev-vdW-DF2": 0.37, "r²SCAN+rVV10": 0.32, "optB88-vdW": 0.38, "RPBE": 0.42, "range": "0.10 eV, 27% of their mean size (0.06 eV without RPBE)", "signs": "agree"}, "rates": {"about": "By transition-state theory, at kT/h over the highest in free energy of the top and the two sides, with no tunnelling, diffusion or count of equivalent paths. Where two fragments meet, a constant is per site, and is to be multiplied by both coverages. The adsorbate's atoms vibrate harmonically on a rigid slab, with imaginary modes and those under 50 cm⁻¹ raised to that, which understates the entropy of what is loosely bound. They leave out the layer's own vibrations and the entropy of its arrangements.", "°C": [200, 300, 400], "forward": {"rev-vdW-DF2_zero_point_change_to_the_top_eV": -0.17, "rev-vdW-DF2_prefactor_over_the_top_at_300_°C_per_s": "9.4e+12", "log10_rate_constant_per_s": {"rev-vdW-DF2": [3.4, 5.2, 6.4], "r²SCAN+rVV10": [4.9, 6.4, 7.4], "optB88-vdW": [2.7, 4.6, 5.9], "RPBE": [2.0, 4.0, 5.4], "range": [2.9, 2.4, 2.0], "range_without_RPBE": [2.2, 1.8, 1.5]}}, "backward": {"rev-vdW-DF2_zero_point_change_to_the_top_eV": 0.0, "rev-vdW-DF2_prefactor_over_the_top_at_300_°C_per_s": "9.3e+13", "log10_rate_constant_per_s": {"rev-vdW-DF2": [6.6, 7.9, 8.9], "r²SCAN+rVV10": [5.8, 7.3, 8.3], "optB88-vdW": [6.5, 7.8, 8.8], "RPBE": [9.3, 10.2, 10.8], "range": [3.5, 2.9, 2.5], "range_without_RPBE": [0.8, 0.6, 0.6]}}}, "in_rev-vdW-DF2": {"apart": {"CH3CH(CH2)CH3*": "C to 1 Al", "CH3C(CH2)CH3*": "C to 1 Al (×2)", "H*": "H to 2 Al"}, "along_the_path": {"before": {"eV_against_the_top_on_the_structures_mesh": -1.09, "parting_C4–H5_Å": 1.11, "bonded": "C to 1 Al"}, "top": {"eV_against_the_top_on_the_structures_mesh": 0.0, "parting_C4–H5_Å": 1.94, "bonded": "C to 1 Al; H to 1 Al"}, "after": {"eV_against_the_top_on_the_structures_mesh": -0.42, "parting_C4–H5_Å": 2.86, "bonded": "H to 2 Al"}}, "at_the_top": {"bonds_to_the_slab_Å": {"C1–Al(l)": [2.23], "H5–Al(l)": [1.63]}, "own_bonds_Å": {"C1–C4": 1.4, "C4–C6": 1.5, "C4–C10": 1.5}, "bader_charge_e": -0.86, "bader_charges_e": {"C1": -0.41, "C4": 0.01, "C6": 0.03, "C10": 0.02}, "work_function_eV": {"the_layer_alone": 4.35, "with_it": 3.8}, "wavenumbers_cm-1": "216i 42 60 92 99 133 190 205 374 386 412 498 550 725 783 823 901 962 1010 1014 1025 1278 1322 1344 1355 1410 1415 1421 1439 1477 1635 2902 2907 2971 2971 2982 3013 3016 3064", "structure_Å": "C1 0.00 0.00 5.19; H2 0.45 -1.00 5.26; H3 0.71 0.83 5.28; C4 -1.28 0.18 5.72; H5 -2.35 0.47 4.14; C6 -1.71 1.53 6.21; H7 -2.80 1.66 6.16; H8 -1.23 2.34 5.65; H9 -1.40 1.64 7.27; C10 -2.10 -1.00 6.12; H11 -1.86 -1.27 7.17; H12 -1.86 -1.89 5.50; H13 -3.17 -0.80 6.06; Al(l) -0.09 -0.01 2.95; Al(l) -3.07 0.05 2.74"}}, "notes": ["CH3C(CH2)CH3* is bound differently on the clean face (no bond to the slab), so the two faces' values are of unlike states."], "doubts": ["Some of these results are doubtful; see the notes after them."], "notes_on_the_results": {"doubts": ["CH3CH(CH2)CH3* moves an atom of the slab or the layer by 0.76 Å, so it doesn't simply lie on the face as that was cut."]}, "run_times": ["a search for a fragment's layers with the learned potential PET-MAD (114 atoms): 2,377 s on 16 vCPUs (AMD EPYC).", "anneals by molecular dynamics, and relaxations with a learned potential, and not DFT (108 atoms): 143 s on one shared H100.", "relaxations with a learned potential, and not DFT (108 atoms): 1 s on one shared H100.", "rev-vdW-DF2 relaxation of a slab in our DFT code (108 atoms): 69 s on 16 vCPUs (AMD EPYC).", "rev-vdW-DF2 single point on a slab in our DFT code, with a search for lower electronic states, 4 runs (108 to 121 atoms): 59 to 668 s each on 16 vCPUs (AMD EPYC, Intel Xeon).", "a search for a fragment's poses with the learned potential PET-MAD (121 atoms): 528 s on 16 vCPUs (AMD EPYC).", "a search for a step's saddles with the learned potential PET-MAD (121 atoms): 1,555 s on 16 vCPUs (Intel Xeon).", "rev-vdW-DF2 search for a saddle and its ends in our DFT code, with the learned potential PET-MAD choosing the steps (121 atoms): 1,090 s on 16 vCPUs (Intel Xeon).", "r²SCAN+rVV10 single point on a slab in our DFT code, with a search for lower electronic states, 2 runs (108 to 121 atoms): 368 to 403 s each on 16 vCPUs (Intel Xeon).", "optB88-vdW single point on a slab in our DFT code, with a search for lower electronic states, 2 runs (108 to 121 atoms): 53 to 160 s each on 16 vCPUs (AMD EPYC, Intel Xeon).", "RPBE single point on a slab in our DFT code, with a search for lower electronic states, 2 runs (108 to 121 atoms): 59 to 61 s each on 16 vCPUs (AMD EPYC, Intel Xeon).", "rev-vdW-DF2 force constants of an adsorbate by finite differences in our DFT code, 3 runs (121 atoms): 442 to 1,068 s each on 16 vCPUs (AMD EPYC, Intel Xeon)."]}